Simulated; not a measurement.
{"formula": "LiCl", "space_group": "P6_3mc", "property": "Bader charges", "method": {"name": "r²SCAN, with Bader's analysis of the density", "program": "our DFT code", "known_error": "In our tests on over 100 crystals, our DFT code's and VASP's mean charges of an element differed by 0.01 e in the median, and by about 0.3 e at most, in perchlorates, where our DFT code's match a calculation with all the electrons."}, "notes": ["A Bader charge is not an oxidation state: in a salt it's usually smaller, and in an alloy it also counts how the atoms share the space.", "Our own script averages the atoms' charges, and gives any maximum of the density on a bond between two like atoms of a non-metal or metalloid to those atoms.", "The remaining notes are on the crystal's structure and ground state.", "The gap of a halide in r²SCAN is typically 25 to 35% too narrow, by our tests."], "values": {"mean_charges_e": {"Li": 0.9, "Cl": -0.9}, "mean_basin_volumes_Å3": {"Li": 3.6, "Cl": 37.1}}, "structure": {"cell": {"a": 3.895, "c": 6.227}, "sites": [["Li", "2b", "1/3", "2/3", 0], ["Cl", "2b", "1/3", "2/3", 0.3811]], "relaxed_in": "r²SCAN", "starting_structure": "a calculated one from the Materials Cloud three-dimensional crystals database, as copied in the data set Massive Atomic Diversity"}, "ground_state": {"method": "r²SCAN", "program": "our DFT code", "energy_above_hull_meV_per_atom": 0, "magnetic_order": "none"}, "run_times": {"this_property": ["Our DFT code, r²SCAN single point with Bader charges (4 atoms, 600 k-points): 5 s on 4 vCPUs (AMD EPYC)."]}}